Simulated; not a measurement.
{"formula": "Zr2Co3Ge", "space_group": "R-3m", "property": "Bader charges", "method": {"name": "r²SCAN, with Bader's analysis of the density", "program": "our DFT code", "known_error": "In our tests on over 100 crystals, our DFT code's and VASP's mean charges of an element differed by 0.01 e in the median, and by about 0.3 e at most, in perchlorates, where our DFT code's match a calculation with all the electrons."}, "notes": ["A Bader charge is not an oxidation state: in a salt it's usually smaller, and in an alloy it also counts how the atoms share the space.", "Our own script averages the atoms' charges, and gives any maximum of the density on a bond between two like atoms of a non-metal or metalloid to those atoms.", "Electrons between the atoms, as in an electride, count as an atom's unless the density has a maximum there.", "The remaining notes are on the crystal's structure and ground state.", "r²SCAN puts the magnetic metals Cr, Fe and Co too low in energy beside many of their compounds, so one that has been made can seem unstable, most of all where that element is among its competing phases."], "caution": "The crystal's structure or ground state is in some doubt; see the notes after the results.", "values": {"mean_charges_e": {"Zr": 1.4, "Co": -0.74, "Ge": -0.6}, "mean_basin_volumes_Å3": {"Zr": 13.6, "Co": 13.8, "Ge": 15.4}}, "structure": {"cell": {"a": 5.009, "c": 11.617}, "sites": [["Zr", "6c", 0, 0, 0.3771], ["Co", "9d", 0.5, 0, 0.5], ["Ge", "3a", 0, 0, 0]], "relaxed_in": "r²SCAN", "starting_structure": "a calculated one from the Alexandria database"}, "ground_state": {"method": "r²SCAN", "program": "our DFT code", "energy_above_hull_meV_per_atom": 119, "magnetic_order": "none"}, "notes_on_the_results": {"notes": ["The remaining notes are on the crystal's structure and ground state.", "Another structure of this formula, one built by analogy with a form of Zr₂Fe₃Ge, in space group P6_3/mmc, lies 24 meV per atom below the crystal."]}, "run_times": {"this_property": ["Our DFT code, r²SCAN single point with Bader charges (6 atoms, 10×10×10 k-mesh): 14 s on 4 vCPUs (AMD EPYC)."]}}